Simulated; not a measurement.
{"formula": "(C4H10O2N)Cl·H2O", "space_group": "P1", "property": "Bader charges", "method": {"name": "r²SCAN+rVV10, with Bader's analysis of the density", "program": "our DFT code", "known_error": "In our tests on over 100 crystals, our DFT code's and VASP's mean charges of an element differed by 0.01 e in the median, and by about 0.3 e at most, in perchlorates, where our DFT code's match a calculation with all the electrons."}, "notes": ["Sites are numbered by element in the order of the structure's list, and are given only where an element's atoms differ by 0.05 e or more.", "A Bader charge is not an oxidation state: in a salt it's usually smaller, and in an alloy it also counts how the atoms share the space.", "Our own script averages the atoms' charges, and gives any maximum of the density on a bond between two like atoms of a non-metal or metalloid to those atoms.", "The remaining notes are on the crystal's structure and ground state.", "In a crystal of molecules, the gap in r²SCAN+rVV10 was typically 35 to 45% narrower than by G₀W₀ in our tests."], "values": {"mean_charges_e": {"C": 0.59, "H": 0.26, "O": -1.21, "N": -1.14, "Cl": -0.77}, "charges_of_unlike_sites_e": {"C1": 0.33, "C2": -0.02, "C3": 1.68, "C4": 0.39, "H1": 0.06, "H2": 0.6, "H3": 0.48, "H4": 0.05, "H5": 0.08, "H6": 0.07, "H7": 0.06, "H8": 0.61, "H9": 0.49, "H10": 0.11, "H11": 0.04, "H12": 0.53, "O1": -1.15, "O2": -1.23, "O3": -1.23}, "mean_basin_volumes_Å3": {"C": 7.7, "H": 4.6, "O": 16.6, "N": 12.2, "Cl": 33.1}}, "structure": {"cell": {"a": 4.874, "b": 5.87, "c": 6.591, "alpha": 104.25, "beta": 92.43, "gamma": 95.29}, "sites": [["C", "1a", 0, 0, 0], ["C", "1a", 0.0424, 0.8897, 0.7714], ["C", "1a", 0.2434, 0.9758, 0.1403], ["C", "1a", 0.4457, 0.7383, 0.3303], ["H", "1a", 0.0592, 0.7019, 0.7487], ["H", "1a", 0.1346, 0.3302, 0.5545], ["H", "1a", 0.154, 0.3374, 0.9861], ["H", "1a", 0.2301, 0.9736, 0.7248], ["H", "1a", 0.3689, 0.6057, 0.409], ["H", "1a", 0.5236, 0.9034, 0.4422], ["H", "1a", 0.6062, 0.6734, 0.2276], ["H", "1a", 0.8139, 0.3292, 0.5386], ["H", "1a", 0.8077, 0.2918, 0.9542], ["H", "1a", 0.8106, 0.9222, 0.0483], ["H", "1a", 0.8668, 0.9117, 0.6725], ["H", "1a", 0.9667, 0.3257, 0.1957], ["O", "1a", 0.2124, 0.7777, 0.2042], ["O", "1a", 0.4444, 0.1206, 0.1841], ["O", "1a", 0.9726, 0.2942, 0.4554], ["N", "1a", 0.9802, 0.258, 0.0355], ["Cl", "1a", 0.5035, 0.4241, 0.7776]], "relaxed_in": "r²SCAN+rVV10", "starting_structure": "a measured one from the Crystallography Open Database"}, "ground_state": {"method": "r²SCAN+rVV10", "program": "our DFT code", "energy_above_hull_meV_per_atom": 123, "magnetic_order": "none"}, "notes_on_the_results": {"notes": ["The remaining notes are on the crystal's structure and ground state.", "Its volume ends 6% smaller than in the measured structure from which it began. The calculation leaves out thermal and zero-point expansion."]}, "run_times": {"this_property": ["Our DFT code, r²SCAN+rVV10 single point with Bader charges (21 atoms, 240 k-points): 10 s on 16 vCPUs (AMD EPYC)."]}}